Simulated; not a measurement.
{"material": "amorphous Si₄₅H₂₈N₂₇ at 1.981 g/cm³", "family": "covalent amorphous films", "design": {"base": "Si", "second": "H", "second_percent": 28, "third": "N", "third_percent": 27, "fourth": null, "fourth_percent": 0, "packing": 80}, "nominal_atomic_percent": {"H": 28.0, "N": 27.0, "Si": 45.0}, "method": "One cell of this glass, which learned potentials quenched from the melt and DFT then relaxed. One cell's values scatter about the glass's. Springs hindered gas molecules from forming while it was hot, and where there is Si they also hinder any O from bonding to C or H. The density is an input. So fast a quench leaves far more dangling bonds than a real film has, and the composition may really crystallise or unmix. VASP then calculated the cells in r²SCAN+rVV10 at one k-point, without spin. A cell counts as relaxed if no force is over 0.15 eV/Å. A learned potential proposes how the ions follow a strain or a field, and directions in which it slides are pinned. That can leave one cell's modulus a fifth too high. The moduli are Voigt's averages, an upper bound. Neighbours are counted within 0.4 Å of the sum of their covalent radii but not across four-membered rings, and their means are over the atoms other than hydrogen. The mean bond length averages each kind of bond's median, and leaves out bonds to hydrogen. The formation energy is from the elements' crystals and molecules, whose runs had their own cutoff and k-meshes, with no correction. The electrons' responses are plain r²SCAN's. The spectrum is of independent electrons on a finer mesh, with the empty bands raised by HSE06's shift. The index is at 633 nm, from ε∞ in a finite field, with that spectrum's dispersion. A defect's absorption can pull a cell's index below √ε∞.", "check_against_measurements": {"summary": "Against measurements on deposited films, at their measured densities, this method's mean error, and its root-mean-square error in a change, were: Young's modulus 15% high and 31% (9 cases, and 4 with no value); index 31% high and 76% (10 cases, and 7 with no value); dielectric constant κ 4% low and 23% (13 cases, and 1 with no value). Over amorphous materials of all sorts, they were 1% high and 2% for 50 bond lengths, and 1% high and 13% for 53 coordination numbers. The index did no better than predicting no change. No formation energy or thermal conductivity was compared.", "properties": {"Young's modulus": {"bar": "missed, with an error in a change of 31%, against a bar of 22% and 143% for predicting no change", "least_change_taken_as_resolved": "37%"}, "dielectric constant κ": {"bar": "missed, with an error in a change of 23%, against a bar of 15% and 40% for predicting no change", "least_change_taken_as_resolved": "27%"}, "mean bond length": {"bar": "missed, with an error in a change of 2.7% among films, against a bar of 2% and 22% for predicting no change", "least_change_taken_as_resolved": "4%"}, "mean coordination number": {"bar": "missed, with an error in a change of 13% (15% among films), against a bar of 10% and 69% for predicting no change", "least_change_taken_as_resolved": "17%"}}, "failed": {"refractive index": "an error in a change of 76%, against a bar of 3.5% and 18% for predicting no change"}}, "atoms_in_the_cell": {"H": 35, "N": 33, "Si": 56}, "density_g_per_cm3": 1.981, "youngs_modulus_gpa": 86.234, "mean_coordination": 3.596, "mean_bond_length_angstrom": 1.957, "formation_energy_ev_per_atom": -0.418, "pressure_gpa": -0.996, "bulk_modulus_gpa": 53.205, "shear_modulus_gpa": 35.058, "failures": [], "structure_from_the_learned_potential": {"cubic_cell_side_angstrom": 12.017, "positions_angstrom": {"H": [[10.635, 4.254, 2.642], [0.003, 3.171, 6.854], [0.878, 8.049, 11.84], [0.354, 10.619, 10.825], [8.028, 1.16, 10.626], [0.065, 2.525, 2.007], [7.287, 3.047, 6.59], [3.542, 2.438, 6.077], [6.772, 10.461, 0.617], [10.611, 11.544, 0.157], [11.184, 6.757, 2.075], [1.285, 4.118, 8.149], [9.856, 1.896, 2.293], [9.014, 7.97, 3.174], [4.581, 7.287, 6.86], [1.414, 10.039, 7.717], [9.814, 7.113, 11.64], [8.322, 5.316, 0.43], [7.646, 6.164, 9.284], [7.604, 7.951, 11.093], [9.12, 10.481, 7.941], [11.485, 2.05, 9.042], [3.101, 5.415, 7.205], [9.379, 4.087, 4.905], [7.585, 0.429, 1.985], [8.409, 3.322, 3.199], [10.443, 9.62, 10.128], [8.814, 12.001, 4.241], [1.831, 7.292, 7.549], [3.41, 9.485, 6.809], [3.363, 11.117, 5.052], [1.724, 7.256, 9.944], [7.858, 6.183, 2.819], [10.021, 6.023, 9.148], [0.362, 7.01, 8.227]], "N": [[4.028, 5.849, 4.818], [2.58, 5.251, 2.496], [0.951, 6.803, 7.428], [1.325, 1.124, 5.691], [0.963, 9.707, 4.215], [8.591, 9.566, 5.303], [11.318, 2.484, 4.522], [11.246, 7.749, 1.885], [10.377, 10.128, 3.145], [8.868, 9.118, 1.0], [9.04, 6.788, 5.082], [9.501, 9.249, 10.161], [6.41, 7.688, 4.477], [0.972, 0.63, 0.367], [7.022, 4.882, 4.785], [3.312, 6.85, 12.015], [1.708, 3.483, 8.818], [7.001, 10.216, 3.159], [8.931, 7.92, 7.631], [5.586, 4.903, 7.187], [11.044, 11.394, 5.369], [11.323, 5.371, 5.721], [0.445, 10.097, 1.38], [8.6, 5.109, 7.123], [2.03, 7.968, 2.191], [0.979, 10.671, 7.051], [3.628, 8.585, 4.373], [1.402, 6.854, 4.649], [11.21, 8.427, 5.898], [4.692, 7.03, 2.377], [1.7, 3.977, 4.963], [0.22, 0.255, 3.11], [5.679, 10.021, 5.673]], "Si": [[0.033, 11.205, 0.125], [3.917, 0.107, 8.017], [5.594, 1.802, 8.535], [1.137, 1.187, 1.972], [11.927, 0.81, 4.747], [0.68, 8.4, 1.23], [0.068, 9.996, 5.733], [10.807, 2.819, 2.92], [0.027, 10.551, 2.982], [6.273, 1.462, 4.63], [6.529, 11.908, 2.907], [6.278, 9.538, 8.998], [2.462, 2.343, 5.083], [9.612, 5.285, 5.692], [0.198, 6.898, 5.884], [3.899, 10.435, 0.11], [8.623, 9.3, 8.682], [1.974, 8.337, 3.879], [6.926, 9.376, 4.684], [9.897, 8.715, 2.308], [3.203, 11.404, 10.14], [6.811, 0.936, 6.748], [6.205, 5.683, 10.151], [5.207, 4.105, 8.723], [8.854, 6.324, 8.288], [6.845, 5.524, 0.381], [3.486, 3.886, 1.824], [4.321, 5.867, 6.523], [3.973, 9.838, 5.479], [5.803, 10.911, 7.172], [4.971, 7.602, 9.558], [9.598, 10.804, 4.517], [7.251, 9.453, 1.598], [1.64, 0.312, 7.234], [7.084, 4.483, 6.469], [5.344, 2.0, 0.297], [6.985, 3.499, 3.673], [3.161, 1.824, 2.892], [5.824, 3.849, 1.659], [4.74, 7.284, 4.058], [1.978, 1.197, 11.022], [5.992, 7.511, 1.303], [0.957, 1.896, 9.011], [3.317, 3.018, 11.645], [5.601, 11.02, 10.68], [2.403, 5.432, 4.253], [8.978, 8.322, 11.502], [7.576, 6.426, 4.243], [4.549, 0.235, 1.669], [9.454, 8.214, 5.977], [4.509, 8.184, 11.738], [3.044, 4.229, 9.667], [2.946, 6.5, 10.34], [3.115, 6.721, 1.699], [6.539, 1.103, 10.546], [0.063, 3.796, 5.529]]}}, "structure_relaxed_by_dft": {"cubic_cell_side_angstrom": 12.017, "positions_angstrom": {"H": [[10.664, 4.283, 2.732], [12.013, 3.196, 6.908], [0.871, 8.138, 11.785], [0.094, 10.736, 10.859], [8.004, 0.949, 10.69], [0.176, 2.633, 2.078], [7.348, 3.078, 6.589], [3.619, 2.435, 6.059], [6.714, 10.466, 0.608], [10.502, 11.661, 0.416], [11.158, 6.793, 1.972], [1.312, 3.958, 8.032], [9.956, 1.907, 2.302], [9.025, 7.97, 3.174], [4.654, 7.316, 6.798], [1.38, 9.998, 7.757], [9.733, 7.078, 11.642], [8.312, 5.285, 0.419], [8.058, 6.344, 9.453], [7.528, 7.972, 11.115], [9.129, 10.552, 7.958], [11.449, 1.937, 9.032], [3.092, 5.497, 7.194], [9.388, 4.091, 4.909], [7.593, 0.463, 2.02], [8.352, 3.25, 3.207], [10.48, 9.473, 10.116], [8.819, 0.019, 4.227], [1.921, 7.24, 7.548], [3.447, 9.516, 6.796], [3.372, 11.14, 4.998], [1.743, 7.058, 9.951], [7.865, 6.191, 2.783], [10.367, 6.088, 8.757], [0.464, 6.917, 8.269]], "N": [[4.029, 5.852, 4.796], [2.55, 5.264, 2.49], [0.995, 6.858, 7.409], [1.379, 1.107, 5.738], [0.962, 9.713, 4.222], [8.59, 9.586, 5.271], [11.358, 2.478, 4.577], [11.235, 7.795, 1.836], [10.379, 10.139, 3.142], [8.838, 9.131, 0.985], [9.049, 6.8, 5.056], [9.499, 9.21, 10.147], [6.413, 7.694, 4.456], [0.907, 0.68, 0.403], [7.038, 4.888, 4.785], [3.19, 6.91, 0.008], [1.682, 3.38, 8.782], [6.974, 10.203, 3.12], [8.941, 7.981, 7.587], [5.56, 4.867, 7.147], [11.057, 11.388, 5.376], [11.329, 5.389, 5.728], [0.436, 10.146, 1.388], [8.592, 5.176, 7.127], [1.994, 7.994, 2.193], [1.033, 10.637, 7.044], [3.622, 8.594, 4.358], [1.408, 6.861, 4.647], [11.219, 8.427, 5.879], [4.665, 7.044, 2.361], [1.718, 3.973, 4.987], [0.241, 0.269, 3.157], [5.683, 10.047, 5.635]], "Si": [[11.919, 11.283, 0.205], [4.015, 0.1, 8.144], [5.668, 1.852, 8.541], [1.13, 1.194, 2.008], [11.957, 0.806, 4.807], [0.678, 8.448, 1.191], [0.079, 9.987, 5.749], [10.874, 2.839, 2.972], [0.029, 10.561, 3.005], [6.365, 1.425, 4.702], [6.534, 11.907, 2.914], [6.308, 9.47, 8.976], [2.495, 2.337, 5.1], [9.61, 5.303, 5.702], [0.213, 6.91, 5.893], [3.93, 10.465, 0.08], [8.637, 9.334, 8.658], [1.963, 8.345, 3.874], [6.925, 9.382, 4.657], [9.88, 8.736, 2.285], [2.886, 11.192, 10.108], [6.876, 0.875, 6.811], [5.708, 5.579, 10.387], [5.198, 4.111, 8.71], [8.98, 6.382, 8.3], [6.832, 5.507, 0.37], [3.448, 3.912, 1.781], [4.332, 5.894, 6.507], [3.972, 9.859, 5.448], [5.844, 10.853, 7.181], [4.94, 7.563, 9.513], [9.6, 10.825, 4.508], [7.209, 9.437, 1.556], [1.678, 0.27, 7.298], [7.097, 4.514, 6.488], [5.362, 2.015, 0.32], [6.95, 3.495, 3.701], [3.156, 1.837, 2.866], [5.793, 3.886, 1.694], [4.738, 7.292, 4.041], [1.959, 1.159, 11.048], [5.951, 7.495, 1.256], [0.925, 1.825, 9.042], [3.336, 2.983, 11.608], [5.434, 11.061, 10.461], [2.401, 5.434, 4.254], [8.93, 8.309, 11.488], [7.584, 6.433, 4.213], [4.561, 0.244, 1.66], [9.458, 8.233, 5.953], [4.446, 8.178, 11.698], [3.035, 4.153, 9.597], [3.021, 6.375, 10.353], [3.077, 6.751, 1.685], [6.525, 1.082, 10.564], [0.08, 3.81, 5.58]]}}, "run_times": ["melt and quenches on learned NEPs in LAMMPS, and an anneal on PET-MAD-S 1.6, 6 runs (123 to 124 atoms): 3,833 to 6,238 s each on 4 vCPUs (AMD EPYC, Intel Xeon).", "r²SCAN+rVV10 relaxation in VASP, 6 runs (123 to 124 atoms): 615 to 3,962 s each on 16 vCPUs (AMD EPYC, Intel Xeon).", "r²SCAN response to a field in VASP, 2 runs (123 to 124 atoms): 1,957 to 2,112 s each on 16 vCPUs (AMD EPYC).", "r²SCAN+rVV10 force constants in VASP, 2 runs (123 to 124 atoms): 532 to 1,060 s each on 16 vCPUs (AMD EPYC, Intel Xeon).", "r²SCAN+rVV10 elastic constants in VASP, 5 runs (123 to 124 atoms): 1,222 to 1,596 s each on 16 vCPUs (AMD EPYC, Intel Xeon).", "HSE06 levels in VASP, 3 runs (123 to 124 atoms): 124 to 145 s each on 16 vCPUs (AMD EPYC, Intel Xeon).", "r²SCAN optical spectrum in VASP, 3 runs (123 to 124 atoms): 456 to 662 s each on 16 vCPUs (AMD EPYC, Intel Xeon).", "r²SCAN response to a field in VASP (again, by damped steps, as the Born charges had missed their sum rule) (123 atoms): 3,498 s on 16 vCPUs (AMD EPYC).", "r²SCAN response to a field in VASP, with no result: 115 s on 16 vCPUs (AMD EPYC)."]}